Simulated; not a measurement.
{"material": "rutile TiO₂ with 2 Zr for Ti in 8 formula units, with its cations in a quasi-random order, stress-free", "wanted": "its permittivity, soft modes and gap, as a capacitor's dielectric", "series": ["rutile TiO₂ with n times 1 Zr for Ti, with its cations in a quasi-random order, stress-free: the share changes", "rutile TiO₂ with 2 M for Ti in 8 formula units, with its cations in a quasi-random order, stress-free: M changes"], "method": "Plane-wave PAW DFT in VASP 6.6.1 (a patched build, r10 and r13), at 0 K and without spin, in a neutral periodic cell, Ti₆Zr₂O₁₆. It has a cutoff of 600 eV, mostly the GW potentials, a correction for Pulay stress, and 16 k-points, moved a quarter of a step off Γ. Its cations' order is the one in that cell whose pair correlations are nearest to a random alloy's. The learned potential PET-MAD searched for distortions from 34 shaken starts, and PBEsol relaxed its lowest minimum. As the cell repeats, its added Zr atoms form endless rows of sites under 4.7 Å apart. Each functional relaxed the atoms and the lattice itself, and went on downhill wherever a vibration at Γ was unstable, alone or with a strain, whose stiffness was taken from the learned potential. So only distortions with this cell's period were tried. Force constants are by central differences: along all 69 directions in PBEsol, and along the soft and polar ones (12 in r²SCAN+rVV10 and 17 in the LDA) in the others, with PBEsol's between the rest. Optical permittivities and Born charges are by perturbation theory, which VASP doesn't have for meta-GGAs. So each permittivity that is labelled r²SCAN+rVV10 has that functional's structure and forces, but PBEsol's optical part and Born charges on that structure. For fields of 1 MV/cm, the atoms are relaxed at fixed strain under the field's forces on their zero-field Born charges, with the symmetry that the field leaves. Gaps are on a finer mesh through Γ. A hybrid's is for the r²SCAN+rVV10 structure, as PBEsol's gap there plus the hybrid's change from it on a coarse mesh. The dielectric-dependent hybrid is PBE0 with its share of exact exchange set to 1 over PBEsol's mean optical permittivity there. In PBEsol and the LDA the force constants and the relaxations in a field have a real-space grid twice as fine as the structure's, since the force on Zr is sensitive to it.", "definitions": "Permittivities are relative and at fixed strain, for one domain with classical ions at 0 K, and have no part from moving walls, hopping defects or carriers. a, b and c are the conventional axes of the ideal rutile structure, as this cell deforms them. Where it shears them, values along a, b and c are along the three perpendicular directions that lie nearest to them. A mean is a third of the trace. A numerical range is for every force constant being 0.1 eV/Å² stiffer or softer, and a permittivity is given as over a value where a direction that carries a dipole is too flat to resolve. The permittivity between two fields is the change in electric displacement over the change in field, each applied to the relaxed cell. An axis's soft mode is the lowest transverse vibration that gives at least a tenth of the ions' permittivity along it, or else the one that gives most. Where several give about a tenth, a slight change in the forces can change which that is. A negative frequency is an imaginary one. A polar distortion is one that allows a polarisation which the ions on their ideal sites wouldn't, and may be only a dopant's off-centring. Shifts are from the nearest ideal sites, less the anions' mean shift. Their polarisation has no part from the electrons, and includes that of the atoms that move around a dopant or vacancy, which isn't ferroelectricity. Space groups hold within 0.012 Å, and coordinations are Hoppe's effective ones. A cell's framework is the bonds of the cations on Ti's sites, up to 1.3 times each one's mean length. The cell counts as its phase while it keeps most of the ideal framework's bonds, gains few others, and keeps roughly its shape, so it may be tilted, distorted, or rebuilt around a dopant.", "known_errors": ["Against measurements, where the first method is judged by marks that were set beforehand. In these checks alone, a cell with any polar distortion counts as having a 1/ε of 0, since none of the measured crystals is ferroelectric.", "1/ε of rutile, anatase, SnO₂ and GeO₂ at room temperature, in r²SCAN+rVV10, PBEsol and the LDA: 7 values are off by a mean 27%, 31% and 21%, or with signs −23%, −31% and −19% (mark 20%). That misses.", "1/ε of rutile, titanates and BaZrO₃ under 50 K, in r²SCAN+rVV10, PBEsol and the LDA: 6 values are off by a mean 32%, 49% and 31%, or with signs −27%, −49% and −2.7% (mark 20%). That misses.", "1/ε between undoped oxides or their axes, in r²SCAN+rVV10, PBEsol and the LDA: 20 changes are off by 23%, 24% and 26% of their mean size (mark 50%); the sign is right in 20, 20 and 20 of 20 (mark 80%). That passes. Scored again afterwards, with each polar cell's own permittivity: 20 changes are off by 24%, 26% and 26% of their mean size; the sign is right in 20, 19 and 20 of 20.", "1/ε with doping or alloying, in rutile, perovskites and MgO, where Al in rutile has only a sign, in r²SCAN+rVV10, PBEsol and the LDA: 7 changes are off by 132%, 122% and 136% of their mean size (mark 50%); the sign is right in 8, 5 and 7 of 10 (mark 80%). That misses. Scored again afterwards, with each polar cell's own permittivity: 7 changes are off by 62%, 72% and 63% of their mean size; the sign is right in 8, 6 and 7 of 10.", "SrTiO₃'s permittivity between ±1 MV/cm at room temperature, from a fit that is probably extrapolated, and which of two directions in rutile a field lowers more, in r²SCAN+rVV10, PBEsol and the LDA: 1 value is off by 39%, 54% and 17%, or with signs 39%, 54% and 17% (mark 30%); the sign is right in 1, 1 and 1 of 1 (mark 100%). That misses.", "Undoped oxides' soft modes at room temperature, in r²SCAN+rVV10, PBEsol and the LDA: 11 values are off by a mean 17%, 27% and 15%, or with signs −14%, −27% and −9% (mark 15%). That misses.", "Undoped oxides' lattice constants at room temperature, in r²SCAN+rVV10, PBEsol and the LDA: 12 values are off by a mean 0.2%, 0.3% and 1.2%, or with signs −0.2%, −0.3% and −1.2% (mark 0.5%). That passes.", "Undoped oxides' optical permittivity, which for the first method is PBEsol's on its structure, in r²SCAN+rVV10, PBEsol and the LDA: 7 values are off by a mean 15%, 16% and 15%, or with signs 15%, 16% and 15% (mark 10%). That misses.", "Undoped oxides' gaps, mostly optical ones, in HSE06, the dielectric-dependent hybrid, r²SCAN+rVV10, PBEsol and the LDA: 18 values are off by a mean 8%, 6%, 29%, 42% and 40%, or with signs −2.6%, 3.0%, −29%, −42% and −40% (mark 10%); 11 changes are off by 38%, 20%, 38%, 48% and 43% of their mean size (mark 50%); the sign is right in 10, 11, 10, 9 and 10 of 11 (mark 80%). That passes.", "Undoped rutile TiO₂ is much too soft here. Its permittivity in r²SCAN+rVV10 is about 270 along a and 440 along c, against a measured 90 and 167 at room temperature, and 115 and 251 at 4 K (Samara and Peercy). So it probably turns polar too readily with strain or dopants. In PBEsol even the stress-free crystal distorts, by its vibration at (½, ½, ¼), which the real one doesn't.", "A ferroelectric cell's permittivity is that of one frozen domain. So a dopant or strain that makes it more polar can lower it here, and yet raise it at room temperature, by bringing the Curie point nearer. No such permittivity has a check against measurements.", "A finer k-mesh moved a soft mode's force constant by up to 0.1 eV/Å² in rutile, anatase and SrTiO₃, which is about 3% of a permittivity of 100, and 30% of one of 1,000. Equivalent axes can differ by as much. Four cases were repeated whole on finer meshes, which moved their gaps by under 1%.", "In the first 63 repeats in Quantum ESPRESSO, with other potentials, PBEsol's 1/ε differed by a median 3%. Soft crystals differed more: KTaO₃'s permittivity was about 330 here and 2,500 there, and BaO's 109 and 75.", "A doped cell is one arrangement, and not an average over them. So the arrangement, and the cell's shape, can decide the sign of a change, and of a trend with the share.", "The learned potential slightly favours polar forms. Of the first 135 cells that were searched again from another seed, two ended lower, by 1 and 4 meV per formula unit. "], "doubts": ["Some of these results are doubtful; see the notes after them."], "static_permittivity_along_a_b_c": {"r²SCAN+rVV10": [140, 112, 101], "PBEsol": [128, 98.1, 108], "LDA": [227, 189, 107]}, "mean_static_permittivity": {"r²SCAN+rVV10": 118, "PBEsol": 111, "LDA": 174}, "principal_static_permittivities": {"r²SCAN+rVV10": [97.5, 104, 151], "PBEsol": [95.0, 102, 137], "LDA": [103, 189, 230]}, "optical_permittivity_along_a_b_c": {"PBEsol on the r²SCAN+rVV10 structure": [6.5, 6.49, 7.65], "PBEsol": [6.38, 6.37, 7.58], "LDA": [6.64, 6.63, 7.75]}, "along a (the most polarisable axis in PBEsol)": {"static_permittivity's_numerical_range": {"r²SCAN+rVV10": [126, 161], "PBEsol": [115, 146], "LDA": [193, 293]}, "permittivity_between_fields_of_±1_MV_per_cm": {"r²SCAN+rVV10": 269, "PBEsol": 296, "LDA": 232}, "polarisation_gained_in_each_field_uC_per_cm2": {"r²SCAN+rVV10": [37.33, 10.15], "PBEsol": [41.34, 10.99], "LDA": [28.18, 12.78]}, "energy_stored_in_each_field_J_per_cm3": {"r²SCAN+rVV10": [4.86, 4.72], "PBEsol": [6.06, 5.51], "LDA": [4.83, 5.31]}}, "soft_mode_along_a_b_c_per_cm": {"r²SCAN+rVV10": [45, 58, 188], "PBEsol": [47, 58, 164], "LDA": [34, 43, 192]}, "its_share_of_the_ions'_permittivity": {"r²SCAN+rVV10": [0.33, 0.15, 0.64], "PBEsol": [0.37, 0.21, 0.21], "LDA": [0.15, 0.18, 0.68]}, "the_cell's_lowest_and_highest_optical_vibration_per_cm": {"PBEsol": [47, 800]}, "gap_eV": {"r²SCAN+rVV10": 2.53, "PBEsol": 2.18, "LDA": 2.09, "HSE06": 3.72, "dielectric-dependent hybrid": 3.48}, "dielectric-dependent_hybrid's_share_of_exact_exchange": 0.145, "space_group": {"r²SCAN+rVV10": "P1, with a polar distortion", "PBEsol": "P1, with a polar distortion", "LDA": "P1, with a polar distortion"}, "a_b_c_A": {"r²SCAN+rVV10": [4.663, 4.662, 3.029], "PBEsol": [4.672, 4.67, 3.017], "LDA": [4.623, 4.623, 2.997]}, "angles_deg": {"r²SCAN+rVV10": [89.9, 90.0, 89.8], "PBEsol": [89.9, 90.0, 89.9], "LDA": [90.0, 90.0, 89.9]}, "volume_per_formula_unit_A3": {"r²SCAN+rVV10": 32.92, "PBEsol": 32.92, "LDA": 32.03}, "mean_polar_shift_of_Ti_along_a_b_c_A": {"r²SCAN+rVV10": [-0.071, -0.029, -0.012], "PBEsol": [-0.081, -0.032, -0.011], "LDA": [-0.044, -0.021, -0.006]}, "polarisation_of_the_ions'_shifts_by_formal_charges_uC_per_cm2": {"r²SCAN+rVV10": 9.7, "PBEsol": 10.9, "LDA": 5.8}, "what_explains_them_in_r²SCAN+rVV10": {"by_element": {"Ti": {"mean_bond_A": 1.957, "shortest_bond_A": 1.881, "coordination": 5.8, "largest_shift_A": 0.14, "mean_PBEsol_born_charge_along_a_b_c_e": [5.91, 5.9, 7.16]}, "Zr": {"mean_bond_A": 2.076, "shortest_bond_A": 2.038, "coordination": 6.0, "largest_shift_A": 0.05, "mean_PBEsol_born_charge_along_a_b_c_e": [5.82, 5.84, 7.22]}, "O": {"largest_shift_A": 0.14, "mean_PBEsol_born_charge_along_a_b_c_e": [-2.95, -2.94, -3.59]}}, "framework's_bonds": {"ideal": 48, "lost": 0, "new": 0}, "valence_edge": {"over_the_mean_potential_at_the_oxygen_cores_eV": 122.64, "elements'_shares": {"O": 0.98}}, "conduction_edge": {"over_the_mean_potential_at_the_oxygen_cores_eV": 125.16, "elements'_shares": {"Ti": 0.91, "O": 0.06}}}, "changes": {"from": "rutile TiO₂, stress-free", "1000 over the mean static permittivity": {"r²SCAN+rVV10": 5.4, "PBEsol": 6.9, "LDA": 1.6, "methods_agree_on_the_sign": "yes"}, "the permittivity between fields of ±1 MV/cm along the most polarisable axis": {"r²SCAN+rVV10": -35.0, "PBEsol": -119.0, "LDA": -40.0, "methods_agree_on_the_sign": "yes"}, "the gap, in eV": {"r²SCAN+rVV10": 0.32, "PBEsol": 0.31, "LDA": 0.25, "HSE06": 0.32, "dielectric-dependent hybrid": 0.48, "methods_agree_on_the_sign": "yes"}}, "r²SCAN+rVV10_structure": {"cell_A": [[4.67, 4.668, 0.001], [4.657, -4.655, -0.003], [-4.662, -0.009, -6.057]], "fractional_positions": {"Ti": "0.3711 0.8867 0.7558; 0.8716 0.3551 0.7408; 0.2349 0.2539 0.4948; 0.6131 0.1229 0.2552; 0.9812 0.9941 0.9984; 0.7564 0.7443 0.5128", "Zr": "0.1361 0.6279 0.2541; 0.5044 0.5061 0.9988", "O": "0.3671 0.1667 0.7306; 0.3648 0.5647 0.7269; 0.0600 0.7596 0.5160; 0.4645 0.7611 0.5201; 0.1234 0.3098 0.2449; 0.1239 0.9365 0.2449; 0.1843 0.4896 0.9786; 0.8797 0.0728 0.7552; 0.8802 0.6844 0.7556; 0.5564 0.2493 0.4976; 0.9449 0.2487 0.4965; 0.6346 0.4367 0.2672; 0.3125 0.0021 0.0032; 0.6962 0.0006 0.0022; 0.6346 0.8349 0.2686; 0.8039 0.4913 0.9814"}}, "notes_on_the_results": {"doubts": ["In the LDA a vibration that carries a dipole is so soft that the static permittivity along a (the most polarisable axis in PBEsol) is uncertain by more than 20%.", "In r²SCAN+rVV10, PBEsol and the LDA a field of 1 MV/cm seems to switch the cell to another polarisation or form, which may even lie slightly lower, so the permittivity between the fields includes that jump, and may not be reversible.", "In r²SCAN+rVV10, PBEsol and the LDA the cell is polar, so its permittivity may be a frozen ferroelectric's, and far from that at room temperature."]}, "run_times": ["a search with the learned potential PET-MAD, 5 runs (24 atoms): 67 to 160 s each on 16 vCPUs (AMD EPYC).", "PBEsol relaxation in VASP, 11 runs (24 atoms): 59 to 331 s each on 16 vCPUs (AMD EPYC, Intel Xeon).", "PBEsol forces on displaced atoms in VASP, 27 runs (24 atoms): 675 to 1,721 s each on 16 vCPUs (AMD EPYC, Intel Xeon).", "r²SCAN+rVV10 relaxation in VASP, 5 runs (24 atoms): 280 to 1,235 s each on 16 vCPUs (AMD EPYC, Intel Xeon).", "PBEsol permittivity and Born charges by perturbation theory in VASP, 3 runs (24 atoms): 551 to 1,597 s each on 16 vCPUs (AMD EPYC).", "r²SCAN+rVV10 forces on displaced atoms in VASP, 10 runs (24 atoms): 539 to 993 s each on 16 vCPUs (AMD EPYC, Intel Xeon).", "LDA relaxation in VASP, 5 runs (24 atoms): 127 to 735 s each on 16 vCPUs (AMD EPYC, Intel Xeon).", "LDA forces on displaced atoms in VASP, 10 runs (24 atoms): 130 to 1,328 s each on 16 vCPUs (AMD EPYC, Intel Xeon).", "r²SCAN+rVV10 relaxation under constant forces in VASP, 8 runs (24 atoms): 1,133 to 1,851 s each on 16 vCPUs (AMD EPYC, Intel Xeon).", "r²SCAN+rVV10 levels on a fine mesh in VASP (24 atoms): 388 s on 16 vCPUs (Intel Xeon).", "PBEsol relaxation under constant forces in VASP, 4 runs (24 atoms): 485 to 1,214 s each on 16 vCPUs (AMD EPYC, Intel Xeon).", "PBEsol levels on a fine mesh in VASP, 6 runs (24 atoms): 193 to 417 s each on 16 vCPUs (AMD EPYC, Intel Xeon).", "LDA permittivity and Born charges by perturbation theory in VASP (24 atoms): 1,110 s on 16 vCPUs (AMD EPYC).", "LDA relaxation under constant forces in VASP, 3 runs (24 atoms): 814 to 1,245 s each on 16 vCPUs (AMD EPYC, Intel Xeon).", "LDA levels on a fine mesh in VASP (24 atoms): 260 s on 16 vCPUs (AMD EPYC).", "HSE06 single point in VASP, 5 runs (24 atoms): 442 to 752 s each on 32 vCPUs (AMD EPYC).", "dielectric-dependent hybrid single point in VASP (24 atoms): 693 s on 32 vCPUs (AMD EPYC)."]}